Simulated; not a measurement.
{"formula": "Sc2MgIr4Ga", "space_group": "P4/mmm", "property": "Bader charges", "method": {"name": "r²SCAN, with Bader's analysis of the density", "program": "our DFT code", "known_error": "In our tests on over 100 crystals, our DFT code's and VASP's mean charges of an element differed by 0.01 e in the median, and by about 0.3 e at most, in perchlorates, where our DFT code's match a calculation with all the electrons."}, "notes": ["A Bader charge is not an oxidation state: in a salt it's usually smaller, and in an alloy it also counts how the atoms share the space.", "Our own script averages the atoms' charges, and gives any maximum of the density on a bond between two like atoms of a non-metal or metalloid to those atoms.", "Electrons between the atoms, as in an electride, count as an atom's unless the density has a maximum there.", "The values leave out spin–orbit coupling."], "values": {"mean_charges_e": {"Sc": 1.62, "Mg": 1.62, "Ir": -1.38, "Ga": 0.66}, "mean_basin_volumes_Å3": {"Sc": 9.0, "Mg": 4.9, "Ir": 22.1, "Ga": 11.3}}, "structure": {"cell": {"a": 4.426, "c": 6.259}, "sites": [["Sc", "1a", 0, 0, 0], ["Sc", "1d", 0.5, 0.5, 0.5], ["Mg", "1b", 0, 0, 0.5], ["Ir", "4i", 0, 0.5, 0.245], ["Ga", "1c", 0.5, 0.5, 0]], "relaxed_in": "r²SCAN", "starting_structure": "a calculated one from the Open Quantum Materials Database"}, "ground_state": {"method": "r²SCAN", "program": "our DFT code", "energy_above_hull_meV_per_atom": 4, "magnetic_order": "none"}, "run_times": {"this_property": ["Our DFT code, r²SCAN single point with Bader charges (8 atoms, 720 k-points): 19 s on 4 vCPUs (AMD EPYC)."]}}